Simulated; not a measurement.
{"property": "capture of carriers at a defect's level", "host": "α-Al₂O₃", "formula": "Al2O3", "space_group": "R-3c", "defect": "C on a site of O next to Zr on a site of Al", "symbol": "C_O–Zr_Al", "level": "(+2/+1)", "series": ["Capture at the levels of C_O–Zr_Al in α-Al₂O₃", "Capture at the (+2/+1) level of C_O in α-Al₂O₃, alone and with a neighbouring defect", "Capture at the (+2/+1) level of Zr_Al in α-Al₂O₃, alone and with a neighbouring defect"], "method": "Every value is calculated by DFT, and not measured, in our plane-wave PAW DFT code. Each is under its method's name: the screened hybrid HSE06; DD-r²SCAN, which is r²SCAN with a share of 1/ε∞ = 0.322 of unscreened exact exchange; the middle-range hybrid HISS; or plain r²SCAN, whose gap is too narrow. The cell has 190 sites, on r²SCAN's lattice, with one mean-value k-point and smooth cutoffs centred on 510 eV (HSE06 and HISS) and 540 eV (DD-r²SCAN and r²SCAN). Each charge's start came from a search of many sites, shapes and spins in r²SCAN and HSE06, on an earlier build. HSE06 relaxed those starts. To find two states that a downhill path joins, one charge's structure is then given the other charge and relaxed. Each method relaxed both states at those spins, and followed each along the line through the minima, with closed shells kept unpolarised. Lower electronic states were searched for at both minima's structures, and not at the other points. The points take a looser SCF tolerance than the default, which moved a test's energy by under 0.2 meV. Where the carrier leaves its orbital on the defect, the difference of the two curves is extended as a straight line. Levels have Kumagai and Oba's correction (Phys. Rev. B 89, 195205), and count from that method's own band edges. The ions beyond the cell are added, as a second vibration that a point charge displaces, to the relaxation energies, Huang–Rhys factors, light, barriers and cross-sections. Cross-sections follow Alkauskas, Yan and Van de Walle (Phys. Rev. B 90, 075202), on each method's anharmonic curves. All take HSE06's electron–phonon coupling with the bands within 26 meV of the edge, uncorrected for the cell's charge, and a point charge's Sommerfeld factor at HSE06's harmonic mean mass. That analysis is by our own code. There is no spin–orbit coupling, dispersion term, vibrational entropy or narrowing of the gap by vibrations.", "lab_check": {"result": "This kind missed most of the marks that were set before it was compared with measurements. Only its levels passed. The figures are HSE06's, mostly for Si, Ge and GaN, and no gate oxide or silicon nitride was checked.", "levels": "Passed in HSE06 and DD-r²SCAN, and missed in the other two. 55 of 57 were found, and missed by 0.13 eV on average (10% of the gap), and by up to 0.67. DD-r²SCAN's missed by 0.13, HISS's by 0.18 and r²SCAN's by 0.28. Differences within a host missed by 0.14 eV, which is 90% of their mean size, though those over 0.2 eV had the right sign in 93% of pairs. The only three in oxides (Ga₂O₃ and ZnO) were all about 0.4 eV too shallow (34 to 71% of their depth). HSE06's gaps of GaN and AlN are 8% too narrow, and the other hybrids' 5 to 16% too wide. Oxides' gaps may be further off.", "relaxation_energies": "Missed. 20 were too large by 0.17 eV on average (53% of the measured mean), as an offset and not a factor, and the other hybrids' were larger still. In GaN about 0.07 eV of that comes from how the measured ones are defined. Changes within a host were good to 28%, and those over 0.1 eV had the right sign in 96% of pairs. Ten phonon energies were 37% too low, largely as they leave out the ions beyond the cell.", "light": "Missed. All 16 energies were too low, by 0.45 eV on average (17%; DD-r²SCAN's missed by 12% and HISS's by 11%) and by up to 1.3 in ZnO, though changes over 0.2 eV within a host all had the right sign. Ten widths in GaN were within 11% on average, but their order was unreliable.", "cross_sections": "Missed badly. 30 of 44 got a value. The 16 that release under three times their relaxation energy were off by a median factor of 10, and by up to 10⁵. The other 14 were off by a median factor of about 6,000, and by up to 10¹⁰ or more, nearly all too low, as were all 7 at attractive centres.", "barriers": "Missed. The cross-sections' own had a value for only 11, which missed by 0.02 eV on average, or as much as their size. Of the 16 classical barriers on the curves, 8 were under 0.1 eV, and the rest were 0.12 to 2.3 eV. So a high barrier or a small cross-section here doesn't show that the real capture is slow."}, "known_error": "A random sample, of 69 levels of 25 defects, was repeated in HSE06 in a cell about twice as large, at one k-point. In gaps over 2 eV the levels moved by 0.3% of the gap on average, the relaxation energies by 1.5% of their mean and the barriers by 5% of theirs. In narrower gaps those were 1.3%, 7% and 27%, the last mostly in a few cases. Cross-sections typically moved under twofold, but at worst by over 10⁵ (in Ge). By the later, fuller set of those repeats, about one in nine distances between the minima, and one in seven Huang–Rhys factors, moved by 10% or more. Searching 26 crossings in all coordinates changed their barriers by about 20% of their mean, and lowered 5 by over 0.1 eV. In a small cell, VASP's HSE06 repeated 172 sums of the two relaxation energies to 0.3% of their mean in the wider gaps, and to 0.5% in the narrower. In one more it ended in another electronic state, and was 55% higher. A barrier that rests on an extended curve is rough. Searching 61 defects again, with three times the random moves, found a lower state at 7 of their 183 stable charges (4%).", "definitions": "Q is the mass-weighted distance along the straight line from the higher charge's minimum (x = 0) to the lower's (x = 1). A charge's relaxation energy is its energy at the other's structure above its own minimum. Its phonon energy is from the cell's curvature along Q about that minimum, and its Huang–Rhys factor counts the phonons in its relaxation. A barrier on the curves is the least classical energy at which the two states meet, with the carrier at its band's edge. Tunnelling or a crossing off the line can make a real activation energy far lower, and a repulsive centre's field adds to it. Marcus's is (released − λ)²/4λ, for the mean relaxation energy λ, where the two are within twofold. A capture is inverted if it releases more than the final charge's relaxation energy. Light's energies are vertical ones, between the level and that band's edge. They're given where they lie in the gap and both charges keep the carrier on the defect, and don't show that it glows. A width is at half height, for a Gaussian. It takes one vibration along the line for all those in the cell, and so is narrower than they would give wherever soft and stiff ones both take part. A cross-section is for direct capture by many phonons alone, into one final structure, and is the coefficient over √(3kT/m), with the density-of-states mass. It leaves out capture through excited or hydrogen-like states, other vibrations, Auger capture and light, so a real one can be far larger. The carrier is taken to be in its band, though many oxides trap holes by themselves. A host's atom between the sites, with an empty site beside it, has sometimes just swung aside by about 1 Å, with its bonds whole. A small v is a vacancy.", "notes_with_values_in_HSE06_unless_they_name_another_method": ["Some of these results are doubtful; see the notes after them."], "band_gap_eV": {"HSE06": 8.11, "DD-r²SCAN": 10.15, "HISS": 9.45, "r²SCAN": 7.15}, "level_above_valence_band_eV": {"HSE06": 2.49, "DD-r²SCAN": 3.64, "HISS": 3.17, "r²SCAN": 1.75}, "distance_between_the_minima_u½Å": {"HSE06": 1.34, "DD-r²SCAN": 1.38, "HISS": 1.37, "r²SCAN": 1.31}, "longest_move_of_an_atom_Å": {"HSE06": 0.14, "DD-r²SCAN": 0.14, "HISS": 0.14, "r²SCAN": 0.15}, "part_of_each_relaxation_energy_from_ions_beyond_the_cell_eV": 0.39, "states": [{"charge": 2, "net_spin_μB": 1, "structure_in_HSE06": "One C lies 0.60 Å from a 4-fold site of O, with 1 O at 1.50 Å, 3 Al at 2.00 to 2.15 Å and 1 Zr at 2.35 Å. One Zr lies on a 6-fold site of Al, with 5 O at 1.97 to 2.20 Å and 1 C at 2.35 Å. Those two atoms are 2.35 Å apart. Of the host's other atoms, these have drawn apart: Al–O from 1.97 to 2.81 Å.", "relaxation_energy_eV": {"HSE06": 1.37, "DD-r²SCAN": 1.48, "HISS": 1.48, "r²SCAN": 1.31}, "phonon_energy_meV": {"HSE06": 68, "DD-r²SCAN": 69, "HISS": 70, "r²SCAN": 69}, "Huang_Rhys_factor": {"HSE06": 18.0, "DD-r²SCAN": 19.0, "HISS": 19.0, "r²SCAN": 17.0}}, {"charge": 1, "net_spin_μB": 0, "structure_in_HSE06": "One C lies 0.47 Å from a 4-fold site of O, with 1 O at 1.64 Å, 3 Al at 1.97 to 2.03 Å and 1 Zr at 2.16 Å. One Zr lies on a 6-fold site of Al, with 5 O at 1.98 to 2.21 Å and 1 C at 2.16 Å. Those two atoms are 2.16 Å apart. Of the host's other atoms, these have drawn apart: Al–O from 1.97 to 2.76 Å.", "relaxation_energy_eV": {"HSE06": 1.41, "DD-r²SCAN": 1.51, "HISS": 1.51, "r²SCAN": 1.38}, "phonon_energy_meV": {"HSE06": 70, "DD-r²SCAN": 71, "HISS": 71, "r²SCAN": 70}, "Huang_Rhys_factor": {"HSE06": 18.0, "DD-r²SCAN": 19.0, "HISS": 19.0, "r²SCAN": 18.0}}], "electron_capture": {"reaction": "C_O–Zr_Al(+2) + e⁻ → C_O–Zr_Al(+1)", "centre": "attractive", "energy_released_eV": {"HSE06": 5.62, "DD-r²SCAN": 6.51, "HISS": 6.28, "r²SCAN": 5.4}, "barrier_on_the_curves_eV": {"HSE06": "over 2.5", "DD-r²SCAN": "over 2.5", "HISS": "over 2.5", "r²SCAN": "over 2.5"}, "Marcus's_barrier_eV": {"HSE06": "over 2.5", "DD-r²SCAN": "over 2.5", "HISS": "over 2.5", "r²SCAN": "over 2.5"}, "emitted_light_eV": {"HSE06": 4.21, "DD-r²SCAN": 5.0, "HISS": 4.77, "r²SCAN": 4.01}, "its_width_at_0_K_eV": {"HSE06": 0.79, "DD-r²SCAN": 0.81, "HISS": 0.81, "r²SCAN": 0.79}, "absorbed_light_that_frees_the_carrier_eV": {"HSE06": 6.99, "DD-r²SCAN": 7.98, "HISS": 7.75, "r²SCAN": 6.7}, "doubts_on_the_cross_section": "In HSE06 the capture releases over three times its relaxation energy, where one vibration gives far too little, and other routes usually take over. An attractive centre often captures much faster through its hydrogen-like states.", "direct_multiphonon_cross_section_at_300_K_cm²": {"HSE06": "under 1e-24", "DD-r²SCAN": "under 1e-24", "HISS": "under 1e-24", "r²SCAN": "under 1e-24"}, "in_HSE06": {"coupling_eV_per_u½Å": 0.04, "coupling_taken_at": "C_O–Zr_Al(+1)", "Sommerfeld_factor_at_300_K": 20.0}}, "hole_capture": {"reaction": "C_O–Zr_Al(+1) + h⁺ → C_O–Zr_Al(+2)", "centre": "repulsive", "energy_released_eV": {"HSE06": 2.49, "DD-r²SCAN": 3.64, "HISS": 3.17, "r²SCAN": 1.75}, "barrier_on_the_curves_eV": {"r²SCAN": 0.04}, "Marcus's_barrier_eV": {"HSE06": 0.22, "DD-r²SCAN": 0.78, "HISS": 0.47, "r²SCAN": 0.03}, "emitted_light_eV": {"HSE06": 1.13, "DD-r²SCAN": 2.17, "HISS": 1.69, "r²SCAN": 0.45}, "its_width_at_0_K_eV": {"HSE06": 0.76, "DD-r²SCAN": 0.79, "HISS": 0.8}, "absorbed_light_that_frees_the_carrier_eV": {"HSE06": 3.91, "DD-r²SCAN": 5.15, "HISS": 4.68, "r²SCAN": 3.14}, "direct_multiphonon_cross_section_at_300_K_cm²": {"HSE06": 2.5e-20, "DD-r²SCAN": 3.2e-24, "HISS": 4.3e-22, "r²SCAN": 8.8e-19}, "its_range_among_the_hybrids_in_decades": 3.9, "in_HSE06": {"coupling_eV_per_u½Å": 0.018, "coupling_taken_at": "C_O–Zr_Al(+2)", "Sommerfeld_factor_at_300_K": 0.0013, "coefficient_at_300_K_cm³_per_s": 2e-13, "cross_section_cm²": {"150 K": 2.6e-21, "450 K": 9.9e-20}, "its_activation_energy_near_300_K_eV": 0.08}}, "agreement_between_methods": {"the_level_lies": {"in the gap's lower half": "HSE06, DD-r²SCAN, HISS and r²SCAN"}, "the_lower_barrier_on_the_curves_is": {"the hole's": "HSE06, DD-r²SCAN, HISS and r²SCAN"}, "the_electron's_capture_is": {"inverted": "HSE06, DD-r²SCAN, HISS and r²SCAN"}, "the_hole's_capture_is": {"inverted": "HSE06, DD-r²SCAN, HISS and r²SCAN"}, "range_of_λ_among_the_hybrids_as_percent_of_its_mean": 7}, "atoms_in_HSE06": {"orbital_that_takes_the_carrier": "By Löwdin's projections at x = 0.5 and one k-point, which can make like atoms differ, it has 56% on C1 (mostly p), 13% on Zr1 (mostly d) and 5% on O7 (mostly p), and 0% on the half of the atoms that is furthest from the defect.", "bonds_and_near_distances_that_change_most_Å_from_+2_to_+1": ["C1–Zr1 2.348 → 2.163", "O1–C1 1.498 → 1.639", "Al3–C1 2.147 → 2.031", "O3–Zr1 1.990 → 2.065", "Al2–C1 2.032 → 1.970", "Al3–O8 1.882 → 1.941"], "columns": "atom | place at x = 0, in Å from the defect's middle | move to x = 1, in Å | moments at x = 0 and 1, in μB | Bader charges likewise", "nearest_atoms": ["C1 | -0.51 0.54 0.91 | 0.10 0.00 -0.09 | 0.52 0.00 | -1.01 -1.57", "Zr1 | 0.51 -0.54 -0.91 | -0.03 0.04 0.06 | 0.10 0.00 | 2.64 2.56", "O1 | -0.93 -0.24 2.12 | -0.01 -0.02 0.03 | 0.06 0.00 | -1.43 -1.43", "O2 | -1.26 -0.48 -1.77 | 0.00 -0.01 -0.03 | 0.00 0.00 | -1.59 -1.60", "O3 | 1.39 -2.13 -1.71 | -0.01 -0.03 0.01 | 0.01 0.00 | -1.57 -1.62", "O4 | 1.58 0.96 -1.67 | 0.02 0.00 -0.02 | 0.00 0.00 | -1.59 -1.61", "Al1 | -2.01 0.85 -0.38 | 0.04 0.01 0.03 | 0.03 0.00 | 2.56 2.55", "Al2 | 0.91 -0.51 1.91 | -0.03 -0.01 -0.04 | 0.03 0.00 | 2.57 2.57", "O5 | -0.10 -1.93 0.51 | 0.01 -0.07 0.00 | 0.04 0.00 | -1.59 -1.61", "Al3 | 0.65 2.27 1.42 | -0.07 -0.04 -0.03 | 0.05 0.00 | 2.56 2.55", "O6 | 2.16 -0.54 0.55 | 0.04 -0.02 -0.01 | 0.01 0.00 | -1.67 -1.68", "O7 | -0.83 2.27 2.69 | -0.02 0.04 0.05 | 0.06 0.00 | -1.69 -1.72", "O8 | 1.37 3.48 2.68 | -0.02 -0.01 -0.01 | 0.00 0.00 | -1.72 -1.72"]}, "curves_in_HSE06": {"columns": "x | Q in u½Å | the cell's energy in eV above its own minimum, of C_O–Zr_Al(+2) | of C_O–Zr_Al(+1). Brackets mark a point that the curve leaves out, as one charge's electrons are changing their state there or before it, and a dash one that wasn't obtained.", "points": ["-1.59 | -2.13 | 2.607 | 6.671", "-1.17 | -1.58 | 1.406 | 4.726", "-0.77 | -1.04 | 0.604 | 3.164", "-0.38 | -0.51 | 0.142 | 1.921", "0.00 | 0.00 | 0.000 | 1.019", "0.25 | 0.34 | 0.062 | 0.577", "0.50 | 0.67 | 0.245 | 0.258", "0.75 | 1.01 | 0.549 | 0.065", "1.00 | 1.34 | 0.970 | 0.000", "1.37 | 1.84 | 1.799 | 0.144", "1.75 | 2.35 | 2.910 | 0.607", "2.13 | 2.87 | (4.216) | 1.407", "2.53 | 3.40 | – | 2.607"]}, "host_crystal": {"primitive_cell_Å": ["-4.7596 0.0000 0.0000", "2.3798 -4.1219 0.0000", "-2.3798 1.3740 4.3321"], "supercell_matrix": [[-2, -3, -1], [0, 2, -1], [3, 0, -1]], "nearest_image_Å": 12.7, "means_over_directions_in_r²SCAN": {"optical_permittivity": 3.1, "static_permittivity": 10.1, "mean_longitudinal_optical_phonon_meV": 108}, "masses_of_one_band_and_valley_in_HSE06": {"electron": {"density_of_states": 0.38, "harmonic_mean": 0.38}, "hole": {"density_of_states": 2.1, "harmonic_mean": 0.9}}}, "notes_on_the_results": {"notes_with_values_in_HSE06_unless_they_name_another_method": ["The search for starts, in HSE06 or r²SCAN, met a state well under its own lowest C_O–Zr_Al(+2), at this charge or another, in which the host had rearranged further or another defect had formed. That state wasn't taken as a start."]}, "run_times": ["HSE06 relaxation and search for lower electronic states in our DFT code, 3 runs (190 atoms): 20 to 27 s each on one H100.", "HSE06 in our DFT code: both charges' relaxations, the points of both curves, and the searches for lower electronic states (190 atoms): 193 s on one H100.", "HSE06 relaxation of the perfect supercell, and band edges in the primitive cell, in our DFT code (190 atoms): 22 s on one H200.", "HSE06 electron–phonon couplings with the band edges in our DFT code (190 atoms): 109 s on one H100.", "DD-r²SCAN in our DFT code: both charges' relaxations, the points of both curves, and the searches for lower electronic states (190 atoms): 247 s on one H100.", "DD-r²SCAN relaxation of the perfect supercell, and band edges in the primitive cell, in our DFT code (190 atoms): 14 s on one H200.", "HISS in our DFT code: both charges' relaxations, the points of both curves, and the searches for lower electronic states (190 atoms): 267 s on one H100.", "HISS relaxation of the perfect supercell, and band edges in the primitive cell, in our DFT code (190 atoms): 28 s on one H200.", "r²SCAN in our DFT code: both charges' relaxations, the points of both curves, and the searches for lower electronic states (190 atoms): 844 s on 32 vCPUs (Intel Xeon Platinum 8488C).", "r²SCAN relaxation of the perfect supercell, and band edges in the primitive cell, in our DFT code (190 atoms): 12 s on 32 vCPUs (AMD EPYC)."]}